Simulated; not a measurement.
{"formula": "V", "space_group": "Im-3m", "property": "a first look at the mean thermal expansion and, from orthorhombic up, each axis's", "method": {"name": "quasi-harmonic phonons in a learned potential, starting from the crystal as relaxed in r²SCAN", "program": "the learned potential PET-OMat", "settings": {"potential": "PET-OMat"}, "run_in": "PET-OMat", "by_quantity": ["bulk modulus: PET-OMat, Reuss's bound at 300 K, on a structure that the potential relaxed and DFT didn't", "Grüneisen parameter, linear thermal expansion: PET-OMat, quasi-harmonic to first order, on a structure that the potential relaxed and DFT didn't, at 300 K", "heat capacity: PET-OMat, quasi-harmonic to first order, at constant pressure, on a structure that the potential relaxed and DFT didn't, at 300 K", "mean linear thermal expansion: PET-OMat, quasi-harmonic to first order, on a structure that the potential relaxed and DFT didn't"], "in_general": "The potential, not DFT, relaxes the crystal, whose phonons are calculated with it pulled and pushed. Grüneisen's relation gives the expansion, at the volume of 0 K. A potential's phonons can change erratically with strain. Which axis expands most is often wrong. The potential gives the forces and stresses. Our own scripts relax the crystal and take its compliance and force constants by finite differences, phonopy interpolates those, and the scripts sum over the modes.", "caveats": ["This first-order formula was chosen here over the full quasi-harmonic one because it matched measured expansions better, and this crystal may have been among those compared."]}, "notes": ["Thermal expansion, quasi-harmonic to first order, in the learned potential PET-OMat, which learned PBE. The potential itself relaxed the crystal, to 13.44 Å³ per atom, and every value here is for that structure, which DFT didn't relax. The phonons are on a dense mesh, with the crystal pulled and pushed a little. It leaves out electrons, spins, defects, melting and other changes of phase, and any anharmonicity beyond the modes' shift with strain."], "structure": {"cell": {"a": 2.982}, "sites": [["V", "2a", 0, 0, 0]], "relaxed_in": "r²SCAN", "starting_structure": "a measured one from the Crystallography Open Database"}, "values": {"mean_linear_thermal_expansion_at_300_K_by_a_learned_potential_in_10⁻⁶/K": 11.6, "mean_linear_thermal_expansion_from_300_to_1000_K_by_a_learned_potential_in_10⁻⁶/K": 12.1, "mean_Grüneisen_parameter_at_300_K_by_a_learned_potential": 2.0, "thermal_pressure_coefficient_at_300_K_by_a_learned_potential_in_MPa/K": 5.77, "Reuss_bulk_modulus_at_300_K_by_a_learned_potential_in_GPa": "163.1 (and 168.2 at 0 K without vibrations)", "heat_capacity_at_constant_pressure_at_300_K_by_a_learned_potential_in_J/(K·mol_of_atoms)": 23.9, "thermal_expansion_along_a_at_300_K_by_a_learned_potential_in_10⁻⁶/K": 11.6, "thermal_expansion_along_b_at_300_K_by_a_learned_potential_in_10⁻⁶/K": 11.6, "thermal_expansion_along_c_at_300_K_by_a_learned_potential_in_10⁻⁶/K": 11.6}, "notes_on_the_results": {"notes": ["At 300 K the mean linear coefficient is 11.6 × 10⁻⁶/K. The mean coefficient is 7.3 at 100 K, 10.7 at 200 K, 11.9 at 400 K, 12.1 at 500 K, 12.2 at 700 K, 12.3 at 1000 K and 12.3 at 1300 K, and averages 12.1 from 300 to 1000 K. The modes and the stiffness are kept as at 0 K, so a real crystal's coefficient usually rises further when hot.", "At 300 K the coefficient is the mean Grüneisen parameter, 2.00, times the heat capacity, 2.88 J/(K cm³), over three times the bulk modulus, 166.1 GPa by Reuss's bound, all at the volume that zero-point motion gives at 0 K. The first two multiply to the thermal pressure coefficient, by which the pressure rises at fixed volume: 5.77 MPa/K.", "The lowest third of the modes, at 125 cm⁻¹ on average, have a Grüneisen parameter of 1.71, and add 3.4 × 10⁻⁶/K to the mean coefficient. For the middle third (181 cm⁻¹) those are 2.09 and 4.0, and for the highest (221 cm⁻¹) 2.21 and 4.1.", "Zero-point motion changes the static crystal's volume by +0.48%, and warming to 300 K by a further +0.71%. That takes the bulk modulus from the static crystal's 168.2 GPa to 163.1. The heat capacity at 300 K is 23.4 J/(K·mol of atoms) at constant volume, and 23.9 at constant pressure."]}, "run_times": {"this_calculation": ["The learned potential PET-OMat, relaxation (1 atom): 10 s on 4 vCPUs (AMD EPYC).", "The learned potential PET-OMat, relaxation, and quasi-harmonic phonons in supercells (1-atom unit cell): 25 s on 4 vCPUs (AMD EPYC).", "Together these used 2.3 vCPU-minutes."]}}